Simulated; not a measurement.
{"formula": "SrFeF4", "space_group": "I4/mcm", "property": "dielectric response", "method": {"name": "r²SCAN+U (U = 2.5 eV on Fe) finite displacements for the vibrations and the Born charges, by forces and Berry phases, and HSE06 perturbation theory for the electronic permittivity, at 0 K, in its magnetic order", "program": "dft", "known_error": "In our tests of this method on magnetic insulators in which HSE06 gave a value, most of them with a U, the electronic permittivity was typically 5% from the measured one (12 crystals, whose mean errors reached 10%), and the static one typically 7% (15, many measured at room temperature, whose mean errors reached 21%)."}, "notes": ["Perturbation theory here doesn't take r²SCAN with spin, so the electronic permittivity is HSE06's, on the same structure.", "The indices and the reflectance, at normal incidence, hold well below the gap and above the vibrations, and the polarisability is by Clausius and Mossotti's relation. A single permittivity is a mean over directions, and the single index and the reflectance follow from the mean electronic permittivity. The principal indices are listed lowest first, and the birefringence is their spread.", "Tensors have x along a and y in the plane of a and b, and a Born tensor is that of the atom at its site's listed position, with a row for each direction of the field.", "The listed frequencies are harmonic, at Γ and transverse, with each degenerate set given once. Stability away from Γ wasn't calculated.", "The remaining notes are on the crystal's structure and ground state.", "In our tests on five chlorides and bromides, the gap in r²SCAN with a U was up to 1.5 eV too narrow. We have tested no fluoride, whose gap may be several eV too narrow.", "r²SCAN+U can choose the wrong magnetic order, or give one to a crystal that really has none."], "caution": "The crystal's structure or ground state is in some doubt; see the notes after the results.", "structure": {"cell": {"a": 5.697, "c": 10.898}, "sites": [["Sr", "4a", 0, 0, 0.25], ["Fe", "4d", 0, 0.5, 0], ["F", "16l", 0.1767, 0.6767, 0.1261]], "relaxed_in": "r²SCAN+U (U = 2.5 eV on Fe)", "starting_structure": "a calculated one from the Alexandria database"}, "values": {"static_permittivity": 10.5, "electronic_permittivity": 2.23, "ionic_permittivity": 8.3, "refractive_index": 1.49, "principal_refractive_indices": [1.484, 1.496, 1.496], "birefringence": 0.012, "reflectance_below_the_gap": 0.039, "electronic_polarisability_Å3_per_formula_unit": 6.13, "static_permittivity_tensor": [[12.3, 0, 0], [0, 12.3, 0], [0, 0, 6.97]], "electronic_permittivity_tensor": [[2.24, 0, 0], [0, 2.24, 0], [0, 0, 2.2]], "born_charges_e": [{"site": "Sr", "mean": 2.45, "tensor": [[2.49, 0, 0], [0, 2.49, 0], [0, 0, 2.36]]}, {"site": "Fe", "mean": 2.22, "tensor": [[2.08, 0.47, 0], [0.47, 2.08, 0], [0, 0, 2.52]]}, {"site": "F", "mean": -1.17, "tensor": [[-1.14, -0.07, -0.2], [-0.07, -1.14, -0.2], [-0.23, -0.23, -1.22]]}], "infrared_active_frequencies_cm-1": [70, 140, 148, 213, 214, 274, 420, 435], "permittivity_that_each_adds": [4.6, 0.97, 0.61, 0.26, 0.59, 0.64, 0.37, 0.27], "other_optical_frequencies_cm-1": [61, 102, 118, 176, 189, 197, 200, 221, 231, 233, 255, 305, 335, 425, 459, 462], "highest_polar_longitudinal_frequency_cm-1": 531}, "ground_state": {"method": "r²SCAN+U", "program": "dft", "energy_above_hull_meV_per_atom": 58, "magnetic_order": "antiferromagnetic", "kind_of_order_is_decided_in_this_method": false}, "notes_on_the_results": {"notes": ["Of the 8.30 that the ions add to the mean permittivity, 4.60 comes from the vibration at 70 cm⁻¹ (kinetic energy 72% Fe and 28% F) and 0.97 from that at 140 cm⁻¹ (86% F). The polar vibrations' mean frequency, weighted by what each adds and taken over inverse squares, is 89 cm⁻¹.", "The lowest optical vibration's kinetic energy is 98% F, and the highest one's 100% F.", "The structure's symmetry forbids piezoelectricity.", "For comparison, the crystal was relaxed again and calculated wholly in PBEsol, with a U of 3.5 eV on Fe. Its volume there is 1.0% smaller. Its gap on the k-mesh is then 3.25 eV. That gives a mean electronic permittivity of 2.44 and a static one of 13.5, with the lowest vibration at 25 cm⁻¹. That relaxation, and any run in PBEsol with phonons or Berry phases, count in this record's times, but not in its values.", "The remaining notes are on the crystal's structure and ground state.", "Another structure of this formula, one built by analogy with a form of BaFeF₄, in space group Cmc2_1, lies 24 meV per atom below the crystal.", "The magnetic order is undecided, since the lowest states are too close to rank with confidence."]}, "run_times": {"this_property": ["r²SCAN+U finite-difference Γ-point phonons with their ground state (24 atoms, 36 k-points, spin-polarised): 4.6 min on 16 vCPUs (Intel Xeon).", "r²SCAN+U single point with Berry-phase polarisation, 2 runs (24 atoms, 48 k-points, spin-polarised): 23 to 55 s each on 4 vCPUs (Intel Xeon).", "r²SCAN+U single point with Berry-phase polarisation, 7 runs (24 atoms, 48 k-points, spin-polarised): 32 to 79 s each on 16 vCPUs (Intel Xeon), summing to 6.2 min.", "HSE06 single point (24 atoms, 8 k-points, spin-polarised): 9.8 min on 16 vCPUs (Intel Xeon).", "HSE06 DFPT permittivity and Born charges with their ground state (24 atoms, 8 k-points, further k-points of its own for the field's response, spin-polarised): 2.4 min on 32 vCPUs (Intel Xeon).", "PBEsol+U single point, 5 runs (24 atoms, spin-polarised): from 9 s (16 k-points, light settings) to 26 s (128 k-points) on 4 vCPUs (AMD EPYC), summing to 72 s.", "PBEsol+U search for the lowest filling of the orbitals, 2 runs (24 atoms, 8 k-points, spin-polarised, light settings): 11 to 46 s each on 4 vCPUs (AMD EPYC).", "PBEsol+U relaxation (24 atoms, 36 k-points, spin-polarised, 5 steps): 11 s on 16 vCPUs (AMD EPYC).", "PBEsol+U single point with band energies, 2 runs (24 atoms, 128 k-points, spin-polarised): 16 s (bands at 42 k-points) and 20 s (bands at 21 k-points) on 16 vCPUs (AMD EPYC).", "PBEsol+U DFPT Γ-point phonons, permittivity and Born charges with their ground state (24 atoms, 36 k-points, spin-polarised): 18 min on 16 vCPUs (Intel Xeon).", "Together these used 12 vCPU-hours."]}}